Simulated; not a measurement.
{"formula": "CeY3(BO3)4", "space_group": "R32", "property": "effective masses", "method": {"name": "r²SCAN+U without spin–orbit coupling or phonons, as the bare bands' conductivity masses, averaged over each edge's carriers at 300 K", "program": "The DFT code and BoltzTraP2 26.3.1"}, "notes": ["A carrier's mass is the harmonic mean over directions.", "The distance to the next band is the least at one k-point, among the states within 0.1 eV of the edge.", "A density-of-states mass is that of one band with both spins which would hold as many carriers.", "The moments are held in their order, which a real crystal may have lost at 300 K. Another order, even of nearly the same energy, can halve or double a heavy mass.", "Values are capped at 50 mₑ. A heavier mass is only rough, and the interpolation's noise can make it far too light.", "These masses can depend strongly on the U, and with the same U two codes differed by a quarter in one of our tests. Real carriers in such a crystal may hop as small polarons, which are left out.", "Coordinates of k are in the reciprocal axes of the conventional cell.", "The remaining notes are on the crystal's structure and ground state.", "In our tests on UO₂, CeO₂ and CeF₃, the gap in r²SCAN+U was about 1 to 3 eV too narrow (against the measured gaps in Chen and Kaltsoyannis, J. Phys. Chem. C 126, 11426, 2022; Lukens et al., Chemical Science, 2023; and Itoh et al., Journal of Luminescence, 2009).", "r²SCAN+U can choose the wrong magnetic order, or give one to a crystal that really has none."], "caution": "Some of these results are doubtful; see the notes after them.", "structure": {"cell": {"a": 10.126, "c": 8.53}, "sites": [["Ce", "3a", 0, 0, 0], ["Y", "9d", 0.5371, 0, 0], ["B", "3b", 0, 0, 0.5], ["B", "9e", 0.4614, 0, 0.5], ["O", "9e", 0.5967, 0, 0.5], ["O", "9e", 0.8644, 0, 0.5], ["O", "18f", 0.006, 0.2011, 0.1719]], "relaxed_in": "r²SCAN+U (U = 1 eV on Ce)", "starting_structure": "a calculated one from the Alexandria database"}, "values": {"electron_mass_mₑ": "over 50", "electron_masses_by_direction_mₑ": {"in the ab plane": "over 50", "along c": "over 50"}, "electron_density_of_states_mass_mₑ": 23, "effective_density_of_conduction_states_at_300_K_per_cm3": 2.8e+21, "conduction_bottom_at": "Γ", "distance_to_the_next_conduction_band_of_its_spin_eV": 0.03, "distance_to_the_conduction_bottom_of_the_other_spin_eV": 0.88, "hole_mass_mₑ": "over 50", "hole_masses_by_direction_mₑ": {"in the ab plane": "over 50", "along c": "over 50"}, "hole_density_of_states_mass_mₑ": 27, "effective_density_of_valence_states_at_300_K_per_cm3": 3.5e+21, "valence_top_at": "zone-boundary point k = (0.5, 0.5, 0)", "distance_to_the_next_valence_band_of_its_spin_eV": 1.7, "distance_to_the_valence_top_of_the_other_spin_eV": 1.7}, "ground_state": {"method": "r²SCAN+U", "program": "dft", "energy_above_hull_meV_per_atom": 48, "magnetic_order": "ferromagnetic", "kind_of_order_is_decided_in_this_method": false}, "notes_on_the_results": {"notes": ["Electrons, whose edge lies at Γ: 200 mₑ in the ab plane and 340 along c, with a harmonic mean of 240. Their density-of-states mass, that of one band with both spins which would hold as many carriers as all their valleys do, is 23.4 mₑ. At the edge's own wavevector, the next band of its spin lies 0.06 eV higher. Among the states within 0.1 eV of the edge, that vertical distance falls to about 0.03 eV. The other spin's edge lies about 0.88 eV higher.", "The valence band comes within 0.02 eV of its top at Γ too.", "Holes, whose edge lies at the zone-boundary point k = (0.5, 0.5, 0): 8200 mₑ in the ab plane and 1900 along c, with a harmonic mean of 3900. Their band comes within 0.02 eV of that edge at Γ, where the gap counts as direct. Their density-of-states mass, that of one band with both spins which would hold as many carriers as all their valleys do, is 27.1 mₑ. At the edge's own wavevector, the next band of its spin lies 2.05 eV lower. Among the states within 0.1 eV of the edge, that vertical distance falls to about 1.70 eV. The other spin's edge lies about 1.70 eV lower.", "The gap of these bands, 2.02 eV, is well under HSE06's, 4.77, so their edges may be other states than the real ones, or have other shapes.", "The conduction band may be cerium's 4f, which r²SCAN misplaces.", "The remaining notes are on the crystal's structure and ground state.", "The magnetic order is undecided, since the lowest states are too close to rank with confidence."], "on_the_method": {"known_error": "We have no test on magnets or on bands as narrow as its electrons' and holes', whose masses depend strongly on the functional and the U, and whose real carriers often hop as small polarons."}}, "run_times": {"this_property": ["r²SCAN+U single point with band energies, 4 runs (20 atoms, 160 k-points, spin-polarised): from 55 s (bands at 40 k-points) to 3.0 min (bands at 320 k-points) on 16 vCPUs (Intel Xeon), summing to 7.5 min.", "BoltzTraP2, band interpolation and Boltzmann transport (20 atoms, 4 bands, 34 irreducible k-points): 4 s on 4 vCPUs (AMD EPYC).", "Together these used 2.0 vCPU-hours."]}}